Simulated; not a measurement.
{"material": "YGaO₃/KTa₀.₅Sb₀.₅O₃ on SrTiO₃(001)", "family": "junctions of perovskite oxides", "design": {"substrate": "SrTiO3", "face": "001", "first": "YGaO3", "second": "KTa0.5Sb0.5O3"}, "junction": "YGaO₃/KTa₀.₅Sb₀.₅O₃ on SrTiO₃(001)", "structure": "perovskite", "substrate": "SrTiO₃", "face": "(001)", "method": {"program": "dft", "version": "0.2.0 for most permittivities and relaxations of superlattices", "settings": "PAW at 520 eV. Each layer is relaxed in r²SCAN as a strained bulk crystal. Its band edges are those of a dielectric-dependent hybrid, which is PBE0 with its share of exact exchange set once to the inverse of the layer's electronic permittivity in r²SCAN. r²SCAN adds the shifts from a finer k-mesh and from spin–orbit coupling. The potentials at the atoms of an r²SCAN superlattice line up the two layers, whose middles are held while the interfaces relax, and the barriers are the mean of its two interfaces'."}, "check_against_measurements": {"summary": "The barrier for holes was compared with five measured junctions (Schafranek et al., 2011; Treske et al., 2015; Baniecki et al., 2017; Kim et al., 2019; Hoffmann et al., 2026), which are too few for a verdict. Two of the five are photoemission values that their authors think 0.3 and 0.4 eV too small, and two more junctions were left out since laboratories disagree. Its mean error was 0.58 eV in a value, more than the measured values' mean size of 0.34 eV, and 0.43 eV in a change between two junctions, which beats predicting no change (0.73 eV) only through one of the five. Two barriers calculated as 1.1 eV were measured as 0.16 and 0.30 eV, and one calculated as −0.54 eV as 0.15 eV. HSE06, which hadn't been chosen beforehand, did better on the same five, with 0.37 eV in a value and 0.16 eV in a change. The barrier for electrons did worse than predicting no change, with a mean error of 1.2 eV on six junctions, whose values were derived from valence offsets and gaps, or from tunnelling fits that their authors call underestimates (Kim et al., 2017 and 2019; Cho et al., 2021). Alloys and the gaps are unchecked.", "properties": {"barrier for holes": {"bar": "missed, with too few cases, an error in a change of 0.43 eV, against a bar of 0.35 and 0.73 for predicting no change, and an error in a value of 0.58 eV, against a bar of 0.17", "least_change_taken_as_resolved": "0.75 eV"}}, "failed": {"barrier for electrons": "an error in a change of 0.83 eV, against a bar of 0.13 and 0.27 for predicting no change"}}, "warnings": "An alloy is one small ordered cell, the interfaces are undoped, and the atoms don't vibrate. Whether a layer could be grown, or would relax its strain, separate or take another structure, is untested. Each bulk layer keeps a centre of inversion, so a ferroelectric is calculated unpolarised. The superlattice's free planes can polarise. In five junctions with a titanate, barring their moves in the plane changed the r²SCAN line-up by up to 0.05 eV. Relaxed in the DFT code's r²SCAN, eleven alloys' lattice constants lay from 0.1% below to 0.8% above the interpolated ones, so an alloy's strains can be out by that much. Two B cations in equal amounts are in rock-salt order, whose gap may be far from a random alloy's. The layers share an AO plane at one interface and a BO₂ plane at the other, and the barriers are the mean of the two. Those planes leave no charge even where the cations' valences differ, so any electron gas is left out.", "definitions": "The barrier for electrons is the second layer's conduction edge less the first's, and that for holes is the first's valence edge less the second's. Of the four methods, the last is the result, and the only one that the check against measurements speaks of. The substrate only sets the lattice in the plane. Strain is positive under tension, against a lattice that in an alloy is interpolated linearly between calculated ones.", "barriers_from_the_first_layer_into_the_second_eV": {"r²SCAN": {"electrons": -0.899, "holes": 0.219}, "HSE06": {"electrons": -0.826, "holes": 0.239}, "dielectric-dependent hybrid": {"electrons": -0.769, "holes": 0.293}, "that hybrid with spin–orbit coupling": {"electrons": -0.782, "holes": 0.293}}, "calculated_alignment": "staggered (type II)", "layers": [{"material": "YGaO₃", "is_an_ordered_model_of_an_alloy": false, "strains_along_the_cell_vectors_in_the_plane_percent": [2.79, 2.79], "principal_strains_in_the_plane_percent": [2.79, 2.79], "strain_along_the_growth_percent": -2.71, "mean_bonds_A": {"Ga–O": 2.007}, "mean_B_O_B_angles_degrees": {"in the plane": 147.4, "across the plane": 142.8}, "electronic_permittivity_r2scan": 4.25, "share_of_exact_exchange": 0.235, "orbitals_of_the_edges_r2scan": {"valence": {"O 2p": 0.991}, "conduction": {"O 2s": 0.285, "O 2p": 0.134, "Ga 4s": 0.408, "Y 4s": 0.01, "Y 5s": 0.159}}, "gap_eV": {"r²SCAN": 4.395, "HSE06": 5.394, "dielectric-dependent hybrid": 5.975, "that hybrid with spin–orbit coupling": 5.972}, "structure_before_relaxing_A": {"symbols": ["O", "O", "O", "O", "O", "O", "O", "O", "O", "O", "O", "O", "Ga", "Ga", "Ga", "Ga", "Y", "Y", "Y", "Y"], "cell": [[5.524, 0.0, 0.0], [0.0, 5.524, 0.0], [0.0, 0.0, 7.475496]], "positions": [[1.2429, 1.5191, -0.186887], [4.0049, 1.2429, 0.186887], [1.5191, 4.2811, -0.186887], [4.2811, 4.0049, 0.186887], [0.276201, 0.0, 1.868874], [2.485799, 2.762, 1.868874], [1.2429, 1.5191, 3.924635], [4.0049, 1.2429, 3.550861], [1.5191, 4.2811, 3.924635], [4.2811, 4.0049, 3.550861], [-0.276201, 0.0, 5.606622], [3.038201, 2.762, 5.606622], [0.0, 0.0, 0.0], [2.762, 2.762, 0.0], [0.0, 0.0, 3.737748], [2.762, 2.762, 3.737748], [2.762, 0.0, 1.868874], [0.0, 2.762, 1.868874], [2.762, 0.0, 5.606622], [0.0, 2.762, 5.606622]]}, "structure_after_relaxing_A": {"symbols": ["O", "O", "O", "O", "O", "O", "O", "O", "O", "O", "O", "O", "Ga", "Ga", "Ga", "Ga", "Y", "Y", "Y", "Y"], "cell": [[5.524, 0.0, 0.0], [0.0, 5.524, 0.0], [0.0, 0.0, 7.393982]], "positions": [[1.089093, 1.674422, 7.000452], [3.851093, 1.087578, 0.39353], [1.672907, 4.436422, 7.000452], [4.434907, 3.849578, 0.39353], [0.587267, 0.203943, 1.848495], [2.174733, 2.965943, 1.848495], [1.089093, 1.674422, 4.090521], [3.851093, 1.087578, 3.303461], [1.672907, 4.436422, 4.090521], [4.434907, 3.849578, 3.303461], [4.936733, -0.203943, 5.545486], [3.349267, 2.558057, 5.545486], [0.0, -0.0, -0.0], [2.762, 2.762, -0.0], [0.0, 0.0, 3.696991], [2.762, 2.762, 3.696991], [2.822141, -0.336663, 1.848495], [-0.060141, 2.425337, 1.848495], [2.701859, 0.336663, 5.545486], [0.060141, 3.098663, 5.545486]]}}, {"material": "KTa₀.₅Sb₀.₅O₃", "is_an_ordered_model_of_an_alloy": true, "strains_along_the_cell_vectors_in_the_plane_percent": [-1.8, -1.8], "principal_strains_in_the_plane_percent": [-1.8, -1.8], "strain_along_the_growth_percent": 0.59, "mean_bonds_A": {"Ta–O": 1.97, "Sb–O": 1.967}, "mean_B_O_B_angles_degrees": {"in the plane": 179.9, "across the plane": 180.0}, "electronic_permittivity_r2scan": 4.12, "share_of_exact_exchange": 0.243, "orbitals_of_the_edges_r2scan": {"valence": {"O 2p": 1.0}, "conduction": {"O 2s": 0.214, "O 2p": 0.133, "Ta 6s": 0.01, "Ta 5d": 0.263, "Sb 5s": 0.378}}, "gap_eV": {"r²SCAN": 3.715, "HSE06": 4.808, "dielectric-dependent hybrid": 5.498, "that hybrid with spin–orbit coupling": 5.484}, "structure_before_relaxing_A": {"symbols": ["O", "O", "O", "O", "O", "O", "O", "O", "O", "O", "O", "O", "Ta", "Sb", "Sb", "Ta", "K", "K", "K", "K"], "cell": [[5.524, 0.0, 0.0], [0.0, 5.524, 0.0], [0.0, 0.0, 8.040941]], "positions": [[1.2429, 1.5191, -0.201048], [4.0049, 1.2429, 0.201048], [1.5191, 4.2811, -0.201048], [4.2811, 4.0049, 0.201048], [0.276167, 0.0, 2.010235], [2.485833, 2.762, 2.010235], [1.2429, 1.5191, 4.221518], [4.0049, 1.2429, 3.819423], [1.5191, 4.2811, 4.221518], [4.2811, 4.0049, 3.819423], [-0.276167, 0.0, 6.030706], [3.038167, 2.762, 6.030706], [0.0, 0.0, 0.0], [2.762, 2.762, 0.0], [0.0, 0.0, 4.020471], [2.762, 2.762, 4.020471], [2.762, 0.0, 2.010235], [0.0, 2.762, 2.010235], [2.762, 0.0, 6.030706], [0.0, 2.762, 6.030706]]}, "structure_after_relaxing_A": {"symbols": ["O", "O", "O", "O", "O", "O", "O", "O", "O", "O", "O", "O", "Ta", "Sb", "Sb", "Ta", "K", "K", "K", "K"], "cell": [[5.524, 0.0, 0.0], [0.0, 5.524, 0.0], [-0.000206, 0.0, 8.000584]], "positions": [[1.382159, 1.383961, 8.000215], [4.140122, 1.382276, 0.000379], [1.383673, 4.141724, 8.000205], [4.141635, 4.140039, 0.000369], [0.000403, -1.2e-05, 1.998149], [2.761494, 2.761988, 2.002143], [1.378019, 1.379724, 4.000671], [4.144262, 1.378039, 3.999923], [1.379532, 4.145961, 4.000661], [4.145775, 4.144276, 3.999913], [5.523391, 1.2e-05, 6.002435], [2.7623, 2.762012, 5.998441], [0.0, -0.0, 0.0], [2.762, 2.762, 0.0], [-0.000103, -0.0, 4.000292], [2.761897, 2.762, 4.000292], [2.762017, 2.9e-05, 2.000142], [-0.00012, 2.762029, 2.00015], [2.761777, -2.9e-05, 6.000442], [-8.6e-05, 2.761971, 6.000434]]}}], "superlattice": {"thicknesses_A": {"KTa₀.₅Sb₀.₅O₃": 22.0, "YGaO₃": 24.0}, "atoms_held": [1, 3, 6, 8, 11, 14, 17, 20, 23, 26, 29, 31, 34, 36, 39, 42, 45, 48, 51, 53, 56, 59, 63, 66, 70, 73, 76, 79, 82, 85, 89, 92, 95, 98, 102, 105, 108, 111, 115, 118], "structure_before_relaxing_A": {"symbols": ["O", "O", "O", "O", "O", "O", "O", "O", "O", "O", "O", "O", "O", "O", "O", "O", "O", "O", "O", "O", "O", "O", "O", "O", "O", "O", "O", "O", "O", "O", "O", "O", "O", "Ta", "Ta", "Ta", "Sb", "Sb", "Sb", "Sb", "Sb", "Ta", "Ta", "Ta", "K", "K", "K", "K", "K", "K", "K", "K", "K", "K", "K", "O", "O", "O", "O", "O", "O", "O", "O", "O", "O", "O", "O", "O", "O", "O", "O", "O", "O", "O", "O", "O", "O", "O", "O", "O", "O", "O", "O", "O", "O", "O", "O", "O", "O", "O", "O", "O", "O", "O", "Ga", "Ga", "Ga", "Ga", "Ga", "Ga", "Ga", "Ga", "Ga", "Ga", "Ga", "Ga", "Ga", "Y", "Y", "Y", "Y", "Y", "Y", "Y", "Y", "Y", "Y", "Y", "Y", "Y"], "cell": [[5.524, 0.0, 0.0], [0.0, 5.524, 0.0], [-0.000566, 0.0, 46.032048]], "positions": [[1.381798, 1.383961, 46.031679], [1.382159, 1.383961, 8.000215], [1.381953, 1.383961, 16.000799], [4.139916, 1.382276, 8.000963], [4.13971, 1.382276, 16.001547], [1.383312, 4.141724, 46.031669], [1.383673, 4.141724, 8.000205], [1.383467, 4.141724, 16.000789], [4.141429, 4.140039, 8.000953], [4.141223, 4.140039, 16.001537], [0.000403, 5.523988, 1.998149], [0.000197, 5.523988, 9.998733], [-9e-06, 5.523988, 17.999317], [2.761494, 2.761988, 2.002143], [2.761288, 2.761988, 10.002727], [2.761082, 2.761988, 18.003311], [1.378019, 1.379724, 4.000671], [1.377813, 1.379724, 12.001255], [1.377607, 1.379724, 20.001839], [4.144262, 1.378039, 3.999923], [4.144056, 1.378039, 12.000507], [4.14385, 1.378039, 20.001091], [1.379532, 4.145961, 4.000661], [1.379326, 4.145961, 12.001245], [1.37912, 4.145961, 20.001829], [4.145775, 4.144276, 3.999913], [4.145569, 4.144276, 12.000497], [4.145363, 4.144276, 20.001081], [5.523391, 1.2e-05, 6.002435], [5.523185, 1.2e-05, 14.003019], [2.7623, 2.762012, 5.998441], [2.762094, 2.762012, 13.999025], [2.761888, 2.762012, 21.999609], [-0.0, 0.0, 0.0], [5.523794, 0.0, 8.000584], [5.523588, 0.0, 16.001168], [2.761794, 2.762, 8.000584], [2.761588, 2.762, 16.001168], [5.523897, 0.0, 4.000292], [5.523691, 0.0, 12.000876], [5.523485, 0.0, 20.00146], [2.761897, 2.762, 4.000292], [2.761691, 2.762, 12.000876], [2.761485, 2.762, 20.00146], [2.762017, 2.9e-05, 2.000142], [2.761811, 2.9e-05, 10.000726], [2.761605, 2.9e-05, 18.00131], [5.52388, 2.762029, 2.00015], [5.523674, 2.762029, 10.000734], [5.523468, 2.762029, 18.001318], [2.761777, 5.523971, 6.000442], [2.761571, 5.523971, 14.001026], [5.523914, 2.761971, 6.000434], [5.523708, 2.761971, 14.001018], [5.523502, 2.761971, 22.001602], [1.088527, 1.674422, 23.456572], [1.088527, 1.674422, 30.850554], [1.088527, 1.674422, 38.244536], [3.850526, 1.087578, 24.243632], [3.850526, 1.087578, 31.637614], [3.850526, 1.087578, 39.031596], [3.851093, 1.087578, 0.39353], [1.67234, 4.436422, 23.456572], [1.67234, 4.436422, 30.850554], [1.67234, 4.436422, 38.244536], [4.43434, 3.849578, 24.243632], [4.43434, 3.849578, 31.637614], [4.43434, 3.849578, 39.031596], [4.434907, 3.849578, 0.39353], [0.5867, 0.203943, 25.698597], [0.5867, 0.203943, 33.092579], [0.5867, 0.203943, 40.486561], [2.174166, 2.965943, 25.698597], [2.174166, 2.965943, 33.092579], [2.174166, 2.965943, 40.486561], [1.088527, 1.674422, 27.940623], [1.088527, 1.674422, 35.334605], [1.088527, 1.674422, 42.728587], [3.850526, 1.087578, 27.153563], [3.850526, 1.087578, 34.547545], [3.850526, 1.087578, 41.941527], [1.67234, 4.436422, 27.940623], [1.67234, 4.436422, 35.334605], [1.67234, 4.436422, 42.728587], [4.43434, 3.849578, 27.153563], [4.43434, 3.849578, 34.547545], [4.43434, 3.849578, 41.941527], [4.936167, 5.320057, 22.001606], [4.936167, 5.320057, 29.395588], [4.936167, 5.320057, 36.78957], [4.936167, 5.320057, 44.183552], [3.3487, 2.558057, 29.395588], [3.3487, 2.558057, 36.78957], [3.3487, 2.558057, 44.183552], [5.523434, 0.0, 23.850102], [5.523434, 0.0, 31.244084], [5.523434, 0.0, 38.638066], [2.761434, 2.762, 23.850102], [2.761434, 2.762, 31.244084], [2.761434, 2.762, 38.638066], [2.762, 2.762, 0.0], [5.523433, 0.0, 27.547093], [5.523434, 0.0, 34.941075], [5.523434, 0.0, 42.335057], [2.761434, 2.762, 27.547093], [2.761434, 2.762, 34.941075], [2.761434, 2.762, 42.335057], [2.821574, 5.187337, 25.698597], [2.821574, 5.187337, 33.092579], [2.821574, 5.187337, 40.486561], [5.463293, 2.425337, 25.698597], [5.463293, 2.425337, 33.092579], [5.463293, 2.425337, 40.486561], [2.701292, 0.336663, 22.001606], [2.701292, 0.336663, 29.395588], [2.701292, 0.336663, 36.78957], [2.701292, 0.336663, 44.183552], [0.059575, 3.098663, 29.395588], [0.059575, 3.098663, 36.78957], [0.059575, 3.098663, 44.183552]]}, "structure_after_relaxing_A": {"symbols": ["O", "O", "O", "O", "O", "O", "O", "O", "O", "O", "O", "O", "O", "O", "O", "O", "O", "O", "O", "O", "O", "O", "O", "O", "O", "O", "O", "O", "O", "O", "O", "O", "O", "Ta", "Ta", "Ta", "Sb", "Sb", "Sb", "Sb", "Sb", "Ta", "Ta", "Ta", "K", "K", "K", "K", "K", "K", "K", "K", "K", "K", "K", "O", "O", "O", "O", "O", "O", "O", "O", "O", "O", "O", "O", "O", "O", "O", "O", "O", "O", "O", "O", "O", "O", "O", "O", "O", "O", "O", "O", "O", "O", "O", "O", "O", "O", "O", "O", "O", "O", "O", "Ga", "Ga", "Ga", "Ga", "Ga", "Ga", "Ga", "Ga", "Ga", "Ga", "Ga", "Ga", "Ga", "Y", "Y", "Y", "Y", "Y", "Y", "Y", "Y", "Y", "Y", "Y", "Y", "Y"], "cell": [[5.524, 0.0, 0.0], [0.0, 5.524, 0.0], [-0.000566, 0.0, 46.032048]], "positions": [[1.181591, 1.539443, 45.657326], [1.382159, 1.383961, 8.000215], [1.37884, 1.376374, 15.96674], [4.139916, 1.382276, 8.000963], [4.13876, 1.381432, 16.024849], [1.548994, 4.337751, 45.660638], [1.383673, 4.141724, 8.000205], [1.370863, 4.135523, 15.96479], [4.141429, 4.140039, 8.000953], [4.134722, 4.142122, 16.020522], [0.116329, 5.537944, 2.018342], [0.000197, 5.523988, 9.998733], [0.087362, 5.519625, 18.004907], [2.65919, 2.772447, 2.022259], [2.761288, 2.761988, 10.002727], [2.657463, 2.773137, 17.981021], [1.381311, 1.36364, 4.048315], [1.377813, 1.379724, 12.001255], [1.304372, 1.451555, 20.160853], [4.152824, 1.371203, 3.968955], [4.144056, 1.378039, 12.000507], [3.989751, 1.239961, 19.8732], [1.369183, 4.141348, 4.04932], [1.379326, 4.145961, 12.001245], [1.540254, 4.329242, 20.227039], [4.150167, 4.147908, 3.969617], [4.145569, 4.144276, 12.000497], [4.264201, 4.025116, 19.839219], [5.504068, -0.000743, 6.019136], [5.523185, 1.2e-05, 14.003019], [2.7794, 2.760467, 6.005914], [2.762094, 2.762012, 13.999025], [3.000142, 2.645555, 21.890945], [-0.080448, 0.027561, 0.099739], [5.523794, 0.0, 8.000584], [5.528966, -0.004312, 15.986935], [2.761794, 2.762, 8.000584], [2.752987, 2.760024, 15.990372], [5.526875, -0.004428, 4.045036], [5.523691, 0.0, 12.000876], [5.50566, 0.012437, 19.995561], [2.750999, 2.756783, 3.962288], [2.761691, 2.762, 12.000876], [2.792155, 2.800554, 19.989039], [2.750361, -0.032709, 2.04675], [2.761811, 2.9e-05, 10.000726], [2.756253, -0.003599, 17.960509], [5.528163, 2.737258, 2.048818], [5.523674, 2.762029, 10.000734], [5.517139, 2.73608, 17.960926], [2.763172, 5.521551, 6.007061], [2.761571, 5.523971, 14.001026], [5.521362, 2.759783, 6.006823], [5.523708, 2.761971, 14.001018], [5.546818, 2.87352, 22.033129], [1.337134, 1.486776, 23.599559], [1.088527, 1.674422, 30.850554], [1.087946, 1.678267, 38.243296], [3.970174, 1.133052, 24.141593], [3.850526, 1.087578, 31.637614], [3.855553, 1.093942, 39.029857], [3.917952, 1.15347, 0.113643], [1.770321, 4.455967, 23.549068], [1.67234, 4.436422, 30.850554], [1.674273, 4.437683, 38.243129], [4.392114, 3.928575, 24.278587], [4.43434, 3.849578, 31.637614], [4.430266, 3.856476, 39.03244], [4.401213, 3.913544, 0.110756], [0.580593, 0.17835, 25.743006], [0.5867, 0.203943, 33.092579], [0.595845, 0.205838, 40.461435], [2.193445, 2.985037, 25.736577], [2.174166, 2.965943, 33.092579], [2.173807, 2.966512, 40.476961], [1.10777, 1.673382, 27.952292], [1.088527, 1.674422, 35.334605], [1.085222, 1.666147, 42.712453], [3.873121, 1.105275, 27.134449], [3.850526, 1.087578, 34.547545], [3.847831, 1.075203, 41.936211], [1.693389, 4.440771, 27.964729], [1.67234, 4.436422, 35.334605], [1.678618, 4.44556, 42.706692], [4.466806, 3.834488, 27.178393], [4.43434, 3.849578, 34.547545], [4.457306, 3.836411, 41.941088], [5.085804, 5.521925, 21.92124], [4.935559, 5.325485, 29.401002], [4.936167, 5.320057, 36.78957], [5.0047, 5.359024, 44.124341], [3.360718, 2.555181, 29.405877], [3.3487, 2.558057, 36.78957], [3.285409, 2.588933, 44.143805], [5.620705, -0.067455, 23.869862], [5.523434, 0.0, 31.244084], [5.525099, 0.0025, 38.623101], [2.754569, 2.791866, 23.887014], [2.761434, 2.762, 31.244084], [2.760626, 2.764575, 38.628562], [2.792468, 2.826133, 0.074473], [5.5328, -0.002572, 27.561294], [5.523434, 0.0, 34.941075], [5.544171, -0.013863, 42.285057], [2.782054, 2.780456, 27.562902], [2.761434, 2.762, 34.941075], [2.744487, 2.766199, 42.318201], [2.836126, 5.224559, 25.690028], [2.821574, 5.187337, 33.092579], [2.827699, 5.186881, 40.471989], [5.484205, 2.420696, 25.692537], [5.463293, 2.425337, 33.092579], [5.45982, 2.422193, 40.468473], [2.791561, 0.336343, 22.201511], [2.70025, 0.342838, 29.399453], [2.701292, 0.336663, 36.78957], [2.709611, 0.347511, 44.158937], [0.06838, 3.100495, 29.385036], [0.059575, 3.098663, 36.78957], [0.017948, 3.060258, 44.153668]]}}, "run_times": ["r²SCAN relaxation of a strained layer in the DFT code, 4 runs (20 atoms): 27 to 34 s each on 16 vCPUs (AMD EPYC).", "r²SCAN bands and permittivity of a strained layer in the DFT code, 2 runs (20 atoms): 62 to 71 s each on 16 vCPUs (AMD EPYC).", "r²SCAN, HSE06, dielectric-dependent hybrid and spin–orbit levels of a strained layer in the DFT code, 2 runs (20 atoms): 82 to 163 s each on 16 vCPUs (AMD EPYC).", "r²SCAN relaxation of the superlattice (120 atoms): 287 s on 16 vCPUs (Intel Xeon)."]}